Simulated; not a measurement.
{"formula": "Ag3Mg2SbO6", "space_group": "P3_112", "property": "large polarons", "method": {"name": "r²SCAN, by Fröhlich's model and Feynman's solution of it, from the band masses, the Born charges and the vibrations at Γ", "program": "dft", "known_error": "In our tests on six simple semiconductors and halides, the electrons' coupling lay within 20% of the value that follows from measurements in five (listed by Devreese, arXiv:cond-mat/0004497) and was half of it in CuCl (whose measured phonon we took from memory), and holes, edges of d or f bands and compounds of Pb, Bi or Po weren't tested."}, "notes": ["Spin–orbit coupling is left out. Where an edge is made of the levels of Sb, other than s levels, it can change that carrier's mass severalfold, and the other values change with the mass.", "Masses are in electron masses, at the polar phonons' energy from each band edge, and α is the Fröhlich coupling. The model leaves out short-range forces, which can trap a carrier whatever its α.", "Here k is in the reciprocal vectors of the cell that is given.", "The remaining notes are on the crystal's structure and ground state.", "r²SCAN puts Cu's and Ag's filled d levels too high, so such a compound's gap is typically 0.8 to 1.5 eV too narrow, and can close."], "caution": "Some of these results are doubtful; see the notes after them.", "values": {"electron_frohlich_coupling": 0.868, "electron_polaron_binding_meV": 55, "electron_polaron_mass_m_e": 0.53, "hole_frohlich_coupling": null, "hole_polaron_binding_meV": null, "hole_polaron_mass_m_e": null, "mean_longitudinal_polar_phonon_meV": 64}, "structure": {"cell": {"a": 5.356, "c": 18.71}, "sites": [["Ag", "3a", 0.107, 0.893, "1/3"], ["Ag", "3a", 0.4441, 0.5559, "1/3"], ["Ag", "3a", 0.7813, 0.2187, "1/3"], ["Mg", "3b", 0.4451, 0.5549, "5/6"], ["Mg", "3b", 0.7784, 0.2216, "5/6"], ["Sb", "3b", 0.1118, 0.8882, "5/6"], ["O", "6c", 0.0957, 0.2079, 0.5549], ["O", "6c", 0.1118, 0.5424, 0.1117], ["O", "6c", 0.4314, 0.2074, 0.8883]], "relaxed_in": "r²SCAN", "starting_structure": "a guess, made by putting other elements into another crystal's structure, and relaxing or resizing it with learned potentials"}, "ground_state": {"method": "r²SCAN", "program": "dft", "energy_above_hull_meV_per_atom": 0, "magnetic_order": "none"}, "notes_on_the_results": {"notes": ["ε∞ is 4.93 and ε₀ is 8.39, and 1/ε∞ − 1/ε₀, as a mean over directions, is 0.0833. The longitudinal polar modes that screen most lie between 53 and 88 meV.", "Electrons, at Γ: the conductivity mass is 0.45, and α uses ⟨√m⟩² = 0.46. Summed over the polar modes, α is 0.87, and with a mean phonon of 63 meV the length √(ħ/2mω) is 11.4 Å. The polaron is bound by 55.0 meV, and its mass is 0.53.", "Holes, at M: the conductivity mass is 1.1, and α uses ⟨√m⟩² = 1.5. Summed over the polar modes, α is 1.57, and with a mean phonon of 63 meV the length √(ħ/2mω) is 6.3 Å. The polaron is bound by 101 meV, and its mass is 1.9. With the band's anisotropy, the coupling adds to the polaron's mass, to first order, as α = 2.70 would in a round band. By direction and band, the masses run from about 0.33 to 20 or more, so one mass stands for them only roughly. The conductivity mass and the polaron's mass are unsure, since they depend on how the band is interpolated and averaged between the calculated directions. The band is no ellipsoid, and by a rough estimate its warping could change the polaron's mass by a tenth to a fifth. None of these numbers for the holes counts as a value, since in some directions their band turns back short of the energy at which its mass is fitted, so that the fitted masses jump from one direction to the next, and since in r²SCAN another valley at a point near k = (0.09, 0, 0), or a flat stretch of the band, lies within 0.05 eV of their edge, and the model leaves that out.", "Each band within 0.12 eV of an edge is calculated out to 0.4 Å⁻¹ from it, and interpolated smoothly between the calculated directions. The conductivity mass is from the carriers' mean squared speed in those bands, by Boltzmann's weights. Their kT is set to two fifths of the phonons' energy, so that a parabolic band's current would be carried at that energy.", "For the coupling and the range of masses, a band is taken as a parabola in each direction, which understates α and the polaron's mass where it flattens further out. Where it doesn't reach the phonons' energy, the parabola is fitted where it comes nearest to that, and is rough. In the coupling, a split-off band counts by its Boltzmann factor at 300 K, or is left out if it's over 0.04 eV away and flat in some direction. A polaron's mass is the conductivity mass times the factor that Feynman's whole solution gives for the ellipsoid that best fits its band.", "With so narrow a calculated gap, ε∞ and a light band's mass can be far off, and the polarons' values with them."]}, "run_times": {"this_property": ["r²SCAN DFPT Γ-point phonons, permittivity and Born charges with their ground state (36 atoms, 75 k-points, further k-points of its own for the field's response): 11 min on 16 vCPUs (Intel Xeon).", "r²SCAN single point with band energies, 4 runs (36 atoms, 48 k-points): from 29 s (bands at 56 k-points) to 69 s (bands at 98 k-points) on 16 vCPUs, summing to 3.6 min.", "Together these used 3.8 vCPU-hours."]}}